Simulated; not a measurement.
{"formula": "Sc2Rh5GaB2", "space_group": "P4/mbm", "property": "Seebeck coefficient against doping and temperature", "of": {"carriers": "electrons"}, "method": {"name": "Boltzmann equation at a constant relaxation time, on HSE06's bands with spin–orbit coupling, as our own script fitted them to its levels and r²SCAN's", "program": "The DFT code and BoltzTraP2 26.3.1", "known_error": "In our tests on five undoped semimetals at 300 K, it had the wrong sign in two, and missed the measured coefficients by 8 to 79 μV/K, while it gave another, Fe₂VAl, a false gap of about 1 eV. In later tests with the DFT code on ScAs and WSi₂, whose bands overlap by over 1 eV, it had the right signs, and missed their small coefficients by up to 7 μV/K. Our only test on a doped crystal whose bands overlap by over 0.1 eV in r²SCAN was Cu₃SbSe₄, which is really a semiconductor, and there it missed measured coefficients by up to 370 μV/K."}, "notes": ["BoltzTraP2 interpolated the bands from 616 k-points that symmetry leaves distinct, and misses further points near the edges by about 6 meV.", "Each mass is that of one parabolic band with as many electrons and the same conductivity or Seebeck coefficient. Those are of the electrons alone, and count the undoped crystal's own among them. The Seebeck mass is null where no such band was found.", "The values without an axis are for grains of all orientations side by side.", "While one sign of carrier conducts, the coefficient depends on how the relaxation time changes with energy, and not on its length. The second set of values has scattering in proportion to the density of states, which in doped crystals missed measurements by more, nearly always falling short, and sometimes had the wrong sign. Among undoped semimetals it had the measured sign in CoSi, NbP, NbAs, TaAs and ScAs, but on r²SCAN's bands not in Fe₂VAl.", "Doping only moves the Fermi level in the static crystal's bands, which is crude at 10²¹ per cm³. Phonon drag and polarons are left out, and whether the crystal can be so doped or so heated isn't calculated."], "caution": "Some of these results are doubtful; see the notes after them.", "structure": {"cell": {"a": 9.256, "c": 3.06}, "sites": [["Sc", "4g", 0.1746, 0.6746, 0], ["Rh", "2c", 0, 0.5, 0.5], ["Rh", "8j", 0.0711, 0.2164, 0.5], ["Ga", "2a", 0, 0, 0], ["B", "4g", 0.3753, 0.8753, 0]], "relaxed_in": "r²SCAN", "starting_structure": "a measured one from the Crystallography Open Database"}, "values": {"net_doping_per_cm3": [1e+18, 1e+19, 1e+20, 1e+21], "seebeck_coefficient_microvolt_per_K": {"300 K": [26, 26, 27, 26], "600 K": [39, 39, 39, 39], "900 K": [44, 44, 44, 41]}, "seebeck_coefficient_with_scattering_by_density_of_states_microvolt_per_K": {"300 K": [-1, -1, -1, -10], "600 K": [-15, -15, -15, -29], "900 K": [-27, -27, -28, -28]}, "seebeck_coefficient_by_axis_microvolt_per_K": {"a": {"300 K": [36, 36, 37, 55], "600 K": [61, 61, 64, 85], "900 K": [78, 78, 80, 97]}, "c": {"300 K": [18, 18, 18, 8], "600 K": [21, 21, 21, 13], "900 K": [18, 18, 18, 11]}}, "conductivity_over_relaxation_time_1e18_per_ohm_m_s": {"300 K": [160, 160, 150, 120], "600 K": [150, 150, 150, 120], "900 K": [150, 150, 140, 120]}, "conductivity_over_relaxation_time_by_axis_1e18_per_ohm_m_s": {"a": {"300 K": [110, 110, 100, 64], "600 K": [100, 100, 97, 63], "900 K": [93, 92, 90, 63]}, "c": {"300 K": [260, 260, 250, 220], "600 K": [260, 260, 250, 230], "900 K": [250, 250, 250, 240]}}, "undoped_seebeck_coefficient_microvolt_per_K": {"300 K": 26, "600 K": 39, "900 K": 44}, "undoped_seebeck_coefficient_with_scattering_by_density_of_states_microvolt_per_K": {"300 K": -1, "600 K": -15, "900 K": -27}, "undoped_seebeck_coefficient_by_axis_microvolt_per_K": {"a": {"300 K": 35, "600 K": 61, "900 K": 78}, "c": {"300 K": 18, "600 K": 21, "900 K": 18}}, "undoped_conductivity_over_relaxation_time_1e18_per_ohm_m_s": {"300 K": 160, "600 K": 150, "900 K": 150}, "undoped_conductivity_over_relaxation_time_by_axis_1e18_per_ohm_m_s": {"a": {"300 K": 110, "600 K": 100, "900 K": 93}, "c": {"300 K": 260, "600 K": 260, "900 K": 250}}, "undoped_carriers_of_each_sign_per_cm3": {"300 K": 1.1e+21, "600 K": 1.2e+21, "900 K": 1.3e+21}, "fermi_level_above_the_conduction_band_bottom_eV": {"300 K": [0.26, 0.26, 0.26, 0.34], "600 K": [0.27, 0.27, 0.27, 0.35], "900 K": [0.28, 0.28, 0.29, 0.37]}, "conductivity_mass_in_electron_masses": {"300 K": [0.42, 0.42, 0.43, 0.55], "600 K": [0.45, 0.45, 0.46, 0.55], "900 K": [0.49, 0.49, 0.5, 0.58]}, "seebeck_mass_in_electron_masses": {"300 K": [null, null, null, null], "600 K": [0.21, 0.21, 0.2, 0.2], "900 K": [0.36, 0.36, 0.35, 0.32]}, "overlap_of_these_bands_eV": 0.54}, "ground_state": {"method": "r²SCAN", "program": "dft", "energy_above_hull_meV_per_atom": 0, "magnetic_order": "none"}, "notes_on_the_results": {"notes": ["The bands are r²SCAN's, corrected by a fit to HSE06's own levels at 63 k-points. Near the edges the fit misses a point that is left out of it by about 28 meV, on average.", "The bands have an overlap of 0.54 eV, against an overlap of 0.44 eV in r²SCAN with spin–orbit coupling. A narrow gap or an overlap can change much with the method, and these results with it.", "Within 0.3 eV of their bottom, the conduction bands have minima at Z (one valley) and at a point near k = (0.37, 0.37, 0.47) (8 valleys, 0.03 eV higher). Here k is in the reciprocal axes of the conventional cell. Near the valence band's top the fit misses one of HSE06's own levels by 41 meV. Near the conduction band's bottom the fit misses one of HSE06's own levels by 37 meV, so a valley there may be only the fit's, and the electrons' masses and coefficients may be well off. Valleys with a barrier of under 15 meV between them count as one.", "If the real crystal has a gap, even HSE06 may leave it too narrow or closed, since the structure was relaxed without one, which can move the bonds that set it.", "The undoped crystal's own electrons and holes change the coefficient by 10 μV/K or more up to 10²¹ per cm³ at 300 K, up to 10²¹ at 600 K and up to 10²¹ at 900 K, and the second set's often at heavier doping and lower temperature too. Those values, of which some even have their sign reversed, hang on the overlap, and on giving electrons and holes the same relaxation time.", "The undoped values hang on the overlap, and the coefficient above all on the assumption that electrons and holes have the same relaxation time. At 300, 600 and 900 K the two sets disagree even in its sign, so the bands alone don't settle it.", "No doping that was calculated gives the coefficient the carriers' own sign, so they have no power factor."]}, "run_times": {"this_property": ["r²SCAN+SOC single point with band energies, 19 runs (20 atoms, 224 k-points): from 32 s (bands at 9 k-points) to 60 s (bands at 51 k-points) on 16 vCPUs (AMD EPYC), summing to 16 min.", "Gaussian-process model of a hybrid's correction to the bands, 5 runs: 3 to 5 s each on 4 vCPUs (Intel Xeon), summing to 22 s.", "HSE06+SOC single point with band energies, 9 runs (20 atoms, 20 k-points, bands at 6 k-points, light settings): 80 to 92 s each on 32 vCPUs (AMD EPYC), summing to 13 min.", "BoltzTraP2, band interpolation and Boltzmann transport (20 atoms, 22 bands, 616 irreducible k-points): 13 s on 4 vCPUs (Intel Xeon).", "BoltzTraP2, band interpolation and search for valleys (20 atoms, 22 bands, 616 irreducible k-points): 9 s on 4 vCPUs (Intel Xeon).", "Together these used 11 vCPU-hours."]}}